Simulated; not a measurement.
{"formula": "MnFe14Ir", "space_group": "Cmmm", "property": "electric field gradients and quadrupole couplings", "method": {"name": "r²SCAN", "program": "dft", "known_error": "These runs use the DFT code's usual PAW data, as the ground state did."}, "notes": ["The gradients are for atoms at rest. Vzz is the tensor's principal value of largest size. A coupling is the size of eQVzz/h, for the isotope's tabulated quadrupole moment Q (Stone, IAEA, INDC(NDS)-0833, 2021). A site's number counts its element's sites in the structure's order.", "Spin–orbit coupling is left out, which can move the gradients at and beside Ir. In our tests it moved some heavy elements' by next to nothing, and Bi's in Bi₂Se₃ by over half.", "The gradients are those of the magnetic state, whose order, uneven filling of the orbitals or slight distortion can give a site a gradient or an asymmetry that the structure's symmetry forbids. Where it makes a site's atoms differ, the largest is given. An NQR line leaves out the hyperfine field of that order, which would split it.", "The remaining notes are on the crystal's structure and ground state.", "r²SCAN puts the magnetic metals Cr, Fe and Co too low in energy beside many of their compounds, so one that has been made can seem unstable, most of all where that element is among its competing phases.", "The magnetic orders were compared without spin–orbit coupling, which is strong on Ir, and can change which is lowest.", "r²SCAN can give a metal moments that are too large, or that the real one lacks, and can choose the wrong order."], "caution": "Some of these results are doubtful; see the notes after them.", "structure": {"cell": {"a": 5.808, "b": 8.228, "c": 8.164}, "sites": [["Mn", "2a", 0, 0, 0], ["Fe", "2c", 0.5, 0, 0.5], ["Fe", "2d", 0, 0, 0.5], ["Fe", "4e", 0.25, 0.25, 0], ["Fe", "4f", 0.25, 0.25, 0.5], ["Fe", "8n", 0, 0.2463, 0.2501], ["Fe", "8o", 0.2507, 0, 0.2586], ["Ir", "2b", 0.5, 0, 0]], "relaxed_in": "r²SCAN", "starting_structure": "a calculated one from the Alexandria database"}, "values": {"sites": {"Mn": {"Vzz_1e21_V_per_m2": 1.03, "asymmetry": 0.94, "isotope": "55Mn", "quadrupole_coupling_size_MHz": 8.21, "highest_NQR_line_MHz": 2.2}, "Fe1": {"Vzz_1e21_V_per_m2": 1.44, "asymmetry": 0.65}, "Fe2": {"Vzz_1e21_V_per_m2": 1.1, "asymmetry": 0.5}, "Fe3": {"Vzz_1e21_V_per_m2": 2.07, "asymmetry": 0.29}, "Fe4": {"Vzz_1e21_V_per_m2": -0.35, "asymmetry": 0.18}, "Fe5": {"Vzz_1e21_V_per_m2": 0.57, "asymmetry": 0.47}, "Fe6": {"Vzz_1e21_V_per_m2": 0.84, "asymmetry": 0.77}, "Ir": {"Vzz_1e21_V_per_m2": -2.67, "asymmetry": 0.9, "Vzz_axis": "along a", "isotope": "191Ir", "quadrupole_coupling_size_MHz": 52.8, "highest_NQR_line_MHz": 29.7}}}, "ground_state": {"method": "r²SCAN", "program": "dft", "energy_above_hull_meV_per_atom": 40, "magnetic_order": "ferromagnetic"}, "notes_on_the_results": {"notes": ["At Ir, a coarser mesh of k-points changes the gradient by 8%.", "By Löwdin's projections in the DFT code, Ir's d orbitals hold 8.14 electrons, and dxy + dx²−y² − (dxz + dyz)/2 − dz² is 0.00, with z along the axis of Vzz. These counts move charge from anions to cations, so they compare only between sites with like neighbours, and to about 0.03 electron. A positive imbalance makes Vzz more positive, but uneven p orbitals, which aren't counted, often outweigh it.", "The gradient at Ir is less sure than the known error says.", "At Mn, Fe1, Fe2, Fe3, Fe4, Fe5 and Fe6, a coarser mesh of k-points may change the gradient by up to a quarter, or by 0.04 × 10²¹ V/m² where it is small.", "Where the asymmetry is near 1, Vzz's sign and axis say little."]}, "run_times": {"this_property": ["r²SCAN single point with electric field gradients (16 atoms, 968 k-points, spin-polarised): 1.8 min on 16 vCPUs (Intel Xeon).", "r²SCAN single point with electric field gradients on a coarser k-mesh as a check (16 atoms, 500 k-points, spin-polarised): 42 s on 16 vCPUs (Intel Xeon).", "r²SCAN single point (16 atoms, 1,024 k-points, spin-polarised): 4.3 min on 16 vCPUs (Intel Xeon).", "Together these used 1.8 vCPU-hours."]}}